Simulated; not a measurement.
{"formula": "NaSbS2", "space_group": "C2/c", "property": "relaxed structure and ground state", "method": {"name": "vdW-DF-cx", "program": "VASP 6.6.1", "in_general": "The crystal is relaxed with density functional theory in VASP, a plane-wave PAW code, using vdW-DF-cx, a nonlocal van der Waals functional, with spin. DFT starts from a learned potential's guess (PET-MAD or PET-OMat) where that lies near the starting structure, and from the starting structure too where the guess goes far. A few collinear magnetic orders are tried wherever a moment survives, and the relaxation keeps the starting symmetry unless such an order lowers it. All this is at 0 K, for perfectly ordered crystals, without zero-point energy, spin–orbit coupling or a Hubbard U. VASP gives the energies, forces and stresses, and our own optimiser moves the atoms and the cell, with the stress corrected for the finite cutoff.", "caveats": ["It was published in P-1, but has C2/c within 0.1 Å."]}, "structure": {"cell": {"a": 8.142, "b": 8.154, "c": 6.837, "beta": 123.9}, "sites": [["Na", "4e", 0, 0.1335, 0.25], ["Sb", "4e", 0, 0.6054, 0.25], ["S", "8f", 0.2247, 0.4059, 0.2377]], "relaxed_in": "vdW-DF-cx", "starting_structure": "a measured one from the Crystallography Open Database", "before_relaxation": {"space_group": "P-1", "cell": {"a": 5.825, "b": 5.828, "c": 6.833, "alpha": 113.46, "beta": 113.48, "gamma": 90.07}, "sites": [["Na", "2i", 0.1338, 0.3684, 0.2495], ["Sb", "2i", 0.3972, 0.1027, 0.75], ["S", "2i", 0.1907, 0.8681, 0.2594], ["S", "2i", 0.3681, 0.6909, 0.7601]]}}, "values": {"volume_Å3_per_atom": 23.55, "density_g_per_cm3": 3.68, "formation_energy_eV_per_atom": -0.732, "band_gap_eV": 0.63, "least_direct_gap_eV": 0.76, "magnetic_order": "none"}, "measured": ["Measured at an unlisted temperature, in space group P-1: a = 5.825 Å, b = 5.828 Å, c = 6.833 Å, α = 113.46°, β = 113.48° and γ = 90.07° (Zhurnal Strukturnoi Khimii 20, 148, 1979; COD 1530128). The relaxed volume is 1.7% smaller. The relaxed crystal is more symmetric than the measured one: its cell's shape differs by strains of up to 1.1%, and its atoms are displaced by up to 0.07 Å."], "notes_on_the_results": {"notes": ["Relaxed NaSbS₂: space group C2/c, 8 atoms in the primitive cell, 23.55 Å³ per atom, 3.68 g/cm³", "The crystal began in space group P-1 with 8 atoms in the primitive cell, and ended within 0.03 Å of this higher symmetry.", "Neighbours: Na has 6 S (2 at 2.87, 2 at 2.91 and 2 at 2.94 Å) [NaS₆ octahedron, angles 80 to 100°]. Sb has 6 S (2 at 2.48, 2 at 2.77 and 2 at 3.29 Å). S has 3 Sb (1 at 2.48, 1 at 2.77 and 1 at 3.29 Å) and 3 Na (1 at 2.87, 1 at 2.91 and 1 at 2.94 Å). The shortest Sb–Sb distance is 3.83 Å and Na–Sb 3.85 Å.", "Formation energy: −0.732 eV per atom, from bcc Na (space group Im-3m), rhombohedral Sb (space group R-3m) and orthorhombic S₈ (space group Fddd).", "Magnetism: no moments survive from a start with parallel spins.", "Band gap (vdW-DF-cx): 0.63 eV, indirect, from the zone-boundary point k = (0, 1, 0) to a point near k = (0.96, 0.01, −0.56). The least direct gap is 0.76 eV, at the zone-boundary point k = (0, 1, 0). Here k is in the reciprocal axes of the conventional cell."]}, "run_times": {"this_calculation": ["VASP, vdW-DF-cx single point (8 atoms, 3×3×3 k-mesh, spin-polarised, light settings): 55 s on 16 vCPUs (AMD EPYC).", "The learned potential PET-OMat, finite-difference Hessian to precondition DFT's relaxation, 2 runs (8 atoms): 12 to 13 s each on 4 vCPUs (AMD EPYC).", "VASP, vdW-DF-cx relaxation, 2 runs (8 atoms, 8 steps): 3.6 min (3×3×3 k-mesh) and 10 min (150 k-points) on 16 vCPUs (AMD EPYC).", "VASP, vdW-DF-cx single point with band energies (8 atoms, 150 k-points, bands at 491 k-points): 5.8 min on 16 vCPUs (AMD EPYC).", "Together these used 5.5 vCPU-hours."]}}